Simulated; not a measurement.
{"formula": "Tm6ReO12", "space_group": "R-3", "property": "surface energy and band edges", "of": {"face": "(2 1 -3 4)", "termination": "Tm6ReO12, with Tm6ReO12 at 1.85 Å beneath it as cut"}, "method": {"name": "r²SCAN on a slab, with HSE06 for the band edges that are marked so", "program": "our DFT code", "known_error": "Magnets with a gap are untested, and on ten faces of other crystals ionisation energies were on average 0.8 eV too low in r²SCAN and 0.4 eV off in HSE06, and up to 1.7 and 1.1 too low."}, "notes": ["The slab was started in the crystal's magnetic order, and no other was tried at the face.", "The band edges are the crystal's own, and leave out the face's states in the gap.", "The moments are sizes, for each element's outermost atoms, however deep those lie. Each is within a sphere whose radius is about 0.4 of its atom's shortest bond, so a change in that bond at the face changes the value by that alone.", "The cut breaks 16.7 Tm–O (2.15 to 2.64 Å) and 1.5 Re–O (1.93 Å) bonds per nm², for the two new faces together.", "The slab's atoms weren't shaken in DFT, so any distortion that orders the orbitals at the face may have been missed. In our tests with a U on six faces whose ions have a choice of orbitals, shaking lowered two surface energies, by 12 and 23%.", "The band edges leave out the 4f levels of Tm, which may really lie in the gap and set the ionisation energy or the affinity.", "The slab is bare and stoichiometric. A learned potential (PET-OMat) chose its cut and starting positions, from which r²SCAN relaxed it, with its middle held. A reconstruction may have been missed.", "The values leave out spin–orbit coupling.", "The remaining notes are on the crystal's structure and ground state.", "Tm is calculated as trivalent, with its 4f electrons held in the core, so their moment and levels are left out. Its PAW file is pslibrary's, regenerated with an added f projector that was set by agreement with VASP.", "Tm's empty 4f level may really lie below the conduction band, and narrow the gap.", "The ground state's values with spin–orbit coupling are our DFT code's without it, plus the changes that VASP finds in r²SCAN, since our DFT code can't add it with our PAW files that hold 4f electrons in the core.", "The magnetic orders were compared without spin–orbit coupling, which is strong on Re, and can change which is lowest.", "r²SCAN can choose the wrong magnetic order, or give one to a crystal that really has none."], "caution": "Some of these results are doubtful; see the notes after them.", "structure": {"cell": {"a": 9.605, "c": 9.116}, "sites": [["Tm", "18f", 0.0405, 0.2536, 0.6433], ["Re", "3a", 0, 0, 0], ["O", "18f", 0.0315, 0.2221, 0.3992], ["O", "18f", 0.0368, 0.1863, 0.8882]], "relaxed_in": "r²SCAN", "starting_structure": "a measured one from the Crystallography Open Database", "slab": {"atoms": 171, "thickness_A": 16.6, "surface_cell": {"a": 6.32, "b": 20.9, "gamma": 95.3}}}, "values": {"surface_energy_J_per_m2": 1.38, "ionisation_energy_eV": 4.16, "electron_affinity_eV": 3.7, "ionisation_energy_hse06_eV": 5.04, "electron_affinity_hse06_eV": 3.4, "gap_at_face_eV": 0.22, "filled_surface_states_above_valence_top_eV": 0.23, "tensile_surface_stress_averaged_over_directions_N_per_m": 0.0, "outer_atoms_move_out_from_slab_middle_A": {"O": {"least": -0.34, "greatest": 0.74}, "Tm": {"least": -0.43, "greatest": 0.01}, "Re": -0.17}, "moment_within_spheres_of_topmost_atoms_μB": {"Re": 0.34}, "their_moment_within_spheres_in_the_crystal_μB": {"Re": 0.46}}, "ground_state": {"method": "r²SCAN", "program": "our DFT code", "energy_above_hull_meV_per_atom": 0, "magnetic_order_without_4f_moments": "ferromagnetic", "kind_of_order_is_decided_in_this_method": false}, "notes_on_the_results": {"notes": ["Relaxing moves O atoms by up to 1.1 Å, so the values are of a face that has rearranged, and may no longer end as it was cut.", "The surface stress isn't converged with thickness: a thinner slab gives 0.3 N/m.", "Another cut of this face gives 1.42 J/m².", "The remaining notes are on the crystal's structure and ground state.", "The magnetic order is undecided, since the lowest states are too close to rank with confidence.", "Without a U, the gap in r²SCAN of a compound with moments on an open d shell can be several times too narrow."]}, "run_times": {"this_property": ["The learned potential PET-OMat, first guess at the structure, which DFT may not use (19 atoms): 8 s on 4 vCPUs (Intel Xeon).", "The learned potential PET-OMat, screening and relaxations of candidate slabs, 6 runs: from 11 s (at most 96 atoms) to 9.5 min (at most 96 atoms, 13 faces) on 16 vCPUs (AMD EPYC), summing to 17 min.", "Our DFT code, r²SCAN relaxation in a fixed cell, 15 runs (spin-polarised, cell with vacuum): from 2.1 min (76 atoms, 9 k-points, 10 steps) to 18 min (171 atoms, 8 k-points, 10 steps) on 16 vCPUs, summing to 2.2 h.", "Our DFT code, r²SCAN single point, 20 runs (spin-polarised): from 33 s (19 atoms, 190 k-points) to 17 min (171 atoms, 27 k-points, cell with vacuum) on 16 vCPUs (AMD EPYC), summing to 79 min.", "Our DFT code, r²SCAN single point with band energies, 6 runs (spin-polarised): from 10 s (19 atoms, 100 k-points, bands at 1 k-point) to 20 min (171 atoms, 24 k-points, bands at 14 k-points, cell with vacuum) on 16 vCPUs (AMD EPYC), summing to 61 min.", "Our DFT code, r²SCAN single point with band energies (19 atoms, 54 k-points, bands at 1 k-point, spin-polarised): 17 s on 4 vCPUs (AMD EPYC).", "Our DFT code, HSE06 single point with band energies (19 atoms, 54 k-points, bands at 1 k-point, spin-polarised): 3.1 min on 16 vCPUs (AMD EPYC).", "Our DFT code, HSE06 single point, unfinished (76 atoms, 9 k-points, spin-polarised, cell with vacuum): 5.0 h on 32 vCPUs (AMD EPYC).", "Our DFT code, HSE06 single point, 3 runs (114 atoms, spin-polarised, cell with vacuum): from 2.6 h (3 k-points) to 5.9 h (4 k-points) on 32 vCPUs (Intel Xeon), summing to 14 h.", "Our DFT code, HSE06 single point, out of memory (114 atoms, 4 k-points, spin-polarised, cell with vacuum): 14 s on 16 vCPUs (AMD EPYC).", "Together these used 689 vCPU-hours.", "These runs were for 5 cuts of its faces together."]}}